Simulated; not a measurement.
{"formula": "SrCo2Ge2", "space_group": "I4/mmm", "property": "dilute substitutional solute", "of": {"solute": "Sb"}, "method": {"name": "r²SCAN supercell, relaxed in a fixed cell and corrected for its strain", "program": "dft", "known_error": "In pure non-magnetic metals, plain r²SCAN missed 22 measured heats of solution by 0.13 eV on average and up to 0.5, 32 changes of volume by 0.6 Å³ and up to 3.8, with transition metals' the worst, and 18 bindings with a vacancy by 0.07 eV and up to 0.2, and all three heats at saturation were 0.3 to 0.7 eV too high; no compound was checked; no magnet was checked in this functional."}, "notes": ["One atom of Sb took the place of one of Ge or Sr or Co in an antiferromagnetic supercell of 60 atoms that repeats every 10.7 Å, and the atoms were relaxed in the fixed cell. Each of three unlike sites was calculated.", "The remaining notes are on the crystal's structure and ground state.", "r²SCAN can give a metal moments that are too large, or that the real one lacks, and can choose the wrong order."], "caution": "Some of these results are doubtful; see the notes after them.", "structure": {"cell": {"a": 4.095, "c": 10.686}, "sites": [["Sr", "2a", 0, 0, 0], ["Co", "4d", 0, 0.5, 0.25], ["Ge", "4e", 0, 0, 0.3599]], "relaxed_in": "r²SCAN", "starting_structure": "a calculated one from the Materials Project"}, "values": {"replaces": "Ge", "heat_of_solution_from_its_element_eV": -0.27, "chemical_potential_of_the_replaced_atom_for_that_heat_from_its_element_eV": -0.37, "heat_of_solution_at_saturation_eV": 0.97, "change_of_volume_Å3_per_solute_atom": 9.6}, "ground_state": {"method": "r²SCAN", "program": "dft", "energy_above_hull_meV_per_atom": 0, "magnetic_order": "antiferromagnetic"}, "notes_on_the_results": {"notes": ["Its heat of solution on Ge is −0.27 eV, counted from rhombohedral Sb (space group R-3m), so dissolving it gives off heat. That is for the growth of the host that favours the solute most, with a chemical potential, counted from the element at 0 K, of −0.37 eV for Ge, in equilibrium with elemental Co and solid SrGe from the Materials Project. The heat would be 1.50 eV on Sr and 1.68 eV on Co, in the growth that favours each. So those differences needn't be site preferences. The Sb prefers the site of Ge to that of Co by 2.00 eV where the host is grown poorest in Ge, the site of Ge to that of Sr by 1.61 eV where it is poorest in Sr, and the site of Ge to that of Sr by 1.56 eV where it is poorest in Co. At saturation the heat on Ge is 0.97 eV, with chemical potentials, counted from the elements at 0 K, of −1.08 eV for Sb and −0.21 eV for Ge, in equilibrium with elemental Co, solid CoGe (structure by analogy) and solid Sr₄Sb₃ from OQMD. That heat depends on how stable solid CoGe and solid Sr₄Sb₃ really are, for which only a predicted structure was used. The higher the heat at saturation, the less dissolves.", "With the Sb on Ge, relaxing moves the nearest atoms: 4 Co by 0.10 Å outwards. The Sb ends 0.08 Å off the site, and as nearest neighbours has 4 Co at 2.50 Å and 1 Ge at 2.99 Å. By the cell's stress and the host's bulk modulus, each atom of Sb would swell the crystal by 9.6 Å³, or 53% of a mean atom's volume. For the fixed cell's strain, 0.01 eV has been taken off its energy there. The Sb has next to no moment.", "On Sr the Sb would change the volume by −5.9 Å³, ends 0.83 Å off the site, and has 4 Co at 2.70 Å and 5 Ge at 3.03 to 3.10 Å. On Co it would change the volume by +16.0 Å³, and has 4 Ge at 2.67 Å and 4 Co at 2.84 to 2.88 Å.", "No site between the atoms was calculated. Each cell was relaxed again after the Sb had been pushed 0.3 Å off its place, so that no symmetry could hold it. That lowered the cell's energy by 0.53 eV for the lone Sb on Sr, and the results above are for that form. A lower form may still have been missed. Zero-point motion and the entropy of vibrations are left out.", "The remaining notes are on the crystal's structure and ground state.", "In its magnetic order, a distortion strains the crystal by up to 0.3%, which is averaged out in the structure that is given."]}, "run_times": {"this_property": ["Choice of a supercell: 3 s on 16 vCPUs (AMD EPYC).", "r²SCAN single point, 7 runs (spin-polarised): from 34 s (10 atoms, 864 k-points) to 12 min (60 atoms, 144 k-points) on 16 vCPUs (AMD EPYC), summing to 38 min.", "r²SCAN relaxation in a fixed cell, 10 runs (60 atoms, 16 k-points, spin-polarised): from 69 s (4 steps) to 10 min (16 steps) on 16 vCPUs (AMD EPYC), summing to 30 min.", "Together these used 18 vCPU-hours.", "Its runs, timed or not, include those on the perfect crystal, but not any shared ones behind its elements' energies and its competing phases."]}}